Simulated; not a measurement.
{"step": "Cu(cyclo[CH2CH2CHCHCH2CHCHCH])(hfac)* → Cu(hfac)* + cyclo[CH2CH2CHCHCH2CHCHCH]*", "abbreviations": {"hfac": "hexafluoroacetylacetonate, C5HO2F6"}, "face": "θ-CuAl₂(101)", "about": "Part of a network of reactions for the thermal atomic layer deposition of CuAl2 on itself. The slab was cut from the crystal at rev-vdW-DF2's lattice (a = 6.044, c = 4.870 Å), and is 6.3 Å thick, with its lowest 42% of atoms held and Al and Cu outermost. In rev-vdW-DF2 its surface energy is 20% above that of the lowest face that was tried, (001), at chemical potentials midway between those of the film's equilibria with its two neighbouring solids. In rev-vdW-DF2's tests of this slab with Cl, CO and an adatom, a finer k-mesh than the energies' moved an energy of adsorption by up to 0.03 eV (2.5%), a wider cell (where the site was the same) by 0.01 eV (1.1%), and more held layers by 0.11 eV (10.4%), where the percentages are of those energies' mean size. By rev-vdW-DF2's static energies this ending would take up more Al even at the film's Al-poor limit, so a lone fragment here binds to a face that would probably be partly covered. The film is taken to be this form of the crystal, though it may grow in another, or be amorphous.", "method": "Plane-wave PAW DFT in our DFT code. rev-vdW-DF2 made the structures and vibrations, from starts that learned potentials proposed, and r²SCAN+rVV10, optB88-vdW and RPBE are single points on those structures. optB88-vdW is close kin to rev-vdW-DF2, so their agreement shows little, and RPBE has no dispersion, so it binds large fragments too weakly. A star marks what is adsorbed. Each fragment is alone in its cell on a clean face, where a film that grows is crowded and rough. Energies are electronic, with no zero-point energy unless they say so. The slab is Al64Cu32, with its lowest 40 atoms held, in a cell of 1.88 nm² by 25 Å, with a dipole correction. Its k-mesh is 2×2 shifted for structures and 2×2 shifted for energies, which are extrapolated from a Gaussian smearing of 0.2 eV. Each energy had a search for lower electronic states. rev-vdW-DF2's also tested for a magnet, and the other methods have spin only where it found one. Wavenumbers are with the slab held still, so by the reduced mass the stretch of a bond to one of its atoms is too low, by up to about half where that atom is much the lighter. Reactants and products are each at their lowest found, and apart, from runs that aren't among those timed here. Atoms count as bonded within 1.22 times the sum of their covalent radii plus 0.1 Å, and hollows of different stacking aren't told apart.", "search": "The learned potential PET-MAD began 32 scans, and refined the lowest, which it also tried at 24 other places. Another learned potential climbed from 32 copies of the lowest tops. DFT tried 2 of the lowest paths, and a lower one may exist. Moves between sites and conformers are taken to be faster than the step. One calculator jumped between all these structures, which is the likely cause of any warning on its trajectory's energy.", "known_errors": ["Against 15 barriers of small molecules on Ru, Rh, Ir and NiAl, derived from measurements (three are those of functionals that match molecular beams, one of them RPBE), the mean absolute error was 0.41 eV (46% of the mean size) in rev-vdW-DF2, 0.50 (55%) in r²SCAN+rVV10, 0.35 (39%) in optB88-vdW and 0.16 (18%) in RPBE. On average rev-vdW-DF2 put the 7 from the gas 0.56 eV (77%) too low, the 5 splittings on the surface 0.29 eV (31%) too low and the 3 recombinations 0.28 eV (22%) too high. In rev-vdW-DF2, 29 differences between them of over 0.2 eV (0.87 on average) were 58% off, and 86% had the right sign. So rev-vdW-DF2 missed our pass mark (0.2 eV and 25%, with differences under 50% off and 85% right in sign). RPBE met it. Trends between faces are barely tested. No measured case had a halogen, a precursor or a large ligand, or was on Mo or a silicide.", "In all 26 whole reactions that were checked against tabulated enthalpies (of metal halides, carbonyls and RuO₄), all four methods put the way from the gaseous precursor to the film too far uphill, by a mean 1.6 to 1.9 eV a molecule (47% to 57% of the mean size). Their spread doesn't show this error, and how it's shared among the steps is unknown.", "A random 162 steps were searched again on PET-MAD alone, about three times as hard and from another seed. In rev-vdW-DF2 its top was over 0.1 eV lower (about 14% of a typical barrier) in 24, and that much higher in 11. Only 10 of the lower ones were converged saddles that lead to the products, and those were at most 0.5 eV lower.", "As a test of the program alone, VASP made r²SCAN+rVV10 single points on the same structures for 1099 steps of smaller fragments without spin. Its barriers differed from our DFT code's by a mean 0.004 eV (0.6% of their mean size), and by at most 0.03."], "outcome": "The top is a saddle that was converged on DFT's forces, with a negative curvature along its mode. DFT relaxations from its two sides gave the structures before and after it. Those could stop at 0.05 eV/Å, so either may be a shelf and no true minimum.", "top_above_the_reactants_eV": {"rev-vdW-DF2": 0.29, "r²SCAN+rVV10": 0.39, "optB88-vdW": 0.29, "RPBE": 0.1, "range": "0.29 eV, 108% of their mean size (0.10 eV without RPBE)"}, "reaction_energy_eV": {"rev-vdW-DF2": -0.46, "r²SCAN+rVV10": -0.49, "optB88-vdW": -0.36, "RPBE": -0.66, "range": "0.30 eV, 61% of their mean size (0.13 eV without RPBE)", "signs": "agree"}, "rates": {"about": "By transition-state theory, at kT/h over the highest in free energy of the top and the two sides, with no tunnelling, diffusion or count of equivalent paths. Where two fragments meet, a constant is per site, and is to be multiplied by both coverages. The adsorbate's atoms vibrate harmonically on a rigid slab, with imaginary modes and those under 50 cm⁻¹ raised to that, which understates the entropy of what is loosely bound.", "°C": [200, 300, 400], "forward": {"rev-vdW-DF2_zero_point_change_to_the_top_eV": -0.02, "rev-vdW-DF2_prefactor_over_the_top_at_300_°C_per_s": "2.6e+12", "log10_rate_constant_per_s": {"rev-vdW-DF2": [9.5, 10.1, 10.4], "r²SCAN+rVV10": [8.5, 9.2, 9.7], "optB88-vdW": [9.5, 10.0, 10.4], "RPBE": [11.5, 11.7, 11.8], "range": [3.0, 2.5, 2.1], "range_without_RPBE": [1.0, 0.9, 0.7]}}, "backward": {"rev-vdW-DF2_zero_point_change_to_the_top_eV": -0.03, "rev-vdW-DF2_prefactor_over_the_top_at_300_°C_per_s": "3.5e+12", "log10_rate_constant_per_s": {"rev-vdW-DF2": [4.9, 6.2, 7.2], "r²SCAN+rVV10": [3.5, 5.1, 6.2], "optB88-vdW": [5.9, 7.1, 7.9], "RPBE": [4.7, 6.1, 7.0], "range": [2.4, 2.0, 1.7], "range_without_RPBE": [2.4, 2.0, 1.7]}}}, "in_rev-vdW-DF2": {"apart": {"Cu(cyclo[CH2CH2CHCHCH2CHCHCH])(hfac)*": "Cu to 2 Al and 1 Cu; C to 1 Al; O to 1 Al (×2); C to 1 Cu", "Cu(hfac)*": "Cu to 5 Al and 1 Cu; O to 1 Al (×2); C to 1 Cu", "cyclo[CH2CH2CHCHCH2CHCHCH]*": "C to 1 Al; C to 1 Cu"}, "along_the_path": {"before": {"eV_against_the_top_on_the_structures_mesh": -0.28, "parting_Cu1–C19_Å": 2.29, "bonded": "Cu to 2 Al and 1 Cu; C to 1 Al; O to 1 Al (×2); C to 1 Cu"}, "top": {"eV_against_the_top_on_the_structures_mesh": 0.0, "parting_Cu1–C19_Å": 3.91, "bonded": "Cu to 2 Al and 1 Cu; C to 1 Al; O to 1 Al (×2); C to 1 Cu"}, "after": {"eV_against_the_top_on_the_structures_mesh": -0.13, "parting_Cu1–C19_Å": 4.76, "bonded": "Cu to 3 Al and 1 Cu; C to 1 Al; O to 1 Al (×2); C to 1 Cu"}}, "at_the_top": {"bonds_to_the_slab_Å": {"Cu1–Al(s)": [2.39, 2.42], "Cu1–Cu(s)": [2.63], "C4–Al(s)": [2.07], "O21–Al(s)": [1.75], "C22–Cu(s)": [2.06], "O26–Al(s)": [1.78]}, "own_bonds_Å": {"C2–C4": 1.48, "C4–C6": 1.54, "C6–C9": 1.51, "C9–C11": 1.34, "C11–C13": 1.49, "C13–C16": 1.54, "C2–C19": 1.35, "C16–C19": 1.51, "O21–C22": 1.42, "Cu1–C23": 2.17, "C22–C23": 1.5, "Cu1–C25": 2.3, "C23–C25": 1.39, "C25–O26": 1.33, "C25–C27": 1.53, "C27–F28": 1.36, "C27–F29": 1.35, "C27–F30": 1.35, "C22–C31": 1.53, "C31–F32": 1.36, "C31–F33": 1.36, "C31–F34": 1.37}, "bader_charge_e": -2.98, "bader_charges_e": {"Cu1": -0.29, "C2": -0.05, "C4": -0.55, "C6": 0.05, "C9": -0.08, "C11": -0.06, "C13": 0.05, "C16": 0.06, "C19": -0.05, "O21": -1.3, "C22": 0.35, "C23": -0.1, "C25": 0.6, "O26": -1.34, "C27": 1.74, "F28": -0.64, "F29": -0.61, "F30": -0.64, "C31": 1.68, "F32": -0.62, "F33": -0.65, "F34": -0.66}, "work_function_eV": {"clean": 4.58, "with_it": 4.73}, "d_band_centre_of_the_bonded_atoms_when_clean_eV": -3.3, "largest_move_of_a_slab_atom_Å": 0.63, "wavenumbers_cm-1": "11i 41 45 46 53 54 66 68 70 72 80 99 122 135 143 149 151 171 191 197 238 243 249 280 281 292 299 335 347 385 388 400 466 488 504 520 527 548 555 605 626 628 641 673 702 707 713 724 759 783 817 826 840 860 897 934 958 967 969 983 1009 1021 1024 1049 1050 1060 1071 1096 1105 1107 1147 1152 1187 1203 1210 1238 1258 1283 1308 1322 1326 1346 1386 1387 1399 1423 1457 1498 1620 1645 2863 2867 2916 2917 2935 2947 2962 2971 2985 3005 3040 3044", "structure_Å": "Cu1 0.00 0.00 1.03; C2 0.23 3.77 2.72; H3 -0.79 3.91 2.33; C4 1.23 4.69 2.15; H5 0.82 5.71 2.24; C6 2.64 4.71 2.75; H7 3.15 5.62 2.40; H8 2.55 4.83 3.85; C9 3.53 3.54 2.42; H10 4.39 3.80 1.78; C11 3.47 2.25 2.78; H12 4.26 1.60 2.38; C13 2.53 1.52 3.69; H14 2.00 0.75 3.11; H15 3.15 0.95 4.41; C16 1.51 2.36 4.49; H17 2.04 3.19 4.98; H18 1.13 1.72 5.30; C19 0.32 2.84 3.69; H20 -0.63 2.37 3.97; O21 -2.70 2.36 1.50; C22 -2.96 0.97 1.56; C23 -1.81 0.25 2.20; H24 -1.30 0.82 2.98; C25 -1.61 -1.13 2.22; O26 -2.25 -2.04 1.49; C27 -0.80 -1.77 3.34; F28 0.04 -0.90 3.95; F29 -1.64 -2.26 4.29; F30 -0.06 -2.81 2.90; C31 -4.18 0.80 2.48; F32 -3.95 1.26 3.74; F33 -4.56 -0.51 2.60; F34 -5.27 1.49 2.02; Al(s) -1.03 0.76 -0.99; Cu(s) 1.05 1.99 -0.34; Al(s) 2.14 -0.22 -0.08; Al(s) 1.16 4.68 0.08; Al(s) -3.11 3.21 0.02; Cu(s) -3.52 0.44 -0.35; Al(s) -3.05 -1.92 -0.10"}}, "notes": ["Whatever has over nine atoms other than H is in a wider cell than the rest. Each energy is taken against its own cell's clean slab."], "run_times": ["a search for a fragment's poses with the learned potential PET-MAD (130 atoms): 2,054 s on 16 vCPUs (AMD EPYC).", "a search for a step's saddles with the learned potential PET-MAD (130 atoms): 1,290 s on 16 vCPUs (AMD EPYC).", "rev-vdW-DF2 search for a saddle and its ends in our DFT code, with the learned potential PET-MAD choosing the steps, 2 runs (130 atoms): 559 to 1,406 s each on 16 vCPUs (AMD EPYC).", "rev-vdW-DF2 relaxation of a slab in our DFT code (96 atoms): 142 s on 16 vCPUs (Intel Xeon).", "rev-vdW-DF2 single point on a slab in our DFT code, with a search for lower electronic states, 3 runs (96 to 130 atoms): 40 to 329 s each on 16 vCPUs (Intel Xeon).", "r²SCAN+rVV10 single point on a slab in our DFT code, with a search for lower electronic states, 2 runs (96 to 130 atoms): 136 to 206 s each on 16 vCPUs (AMD EPYC, Intel Xeon).", "optB88-vdW single point on a slab in our DFT code, with a search for lower electronic states, 2 runs (96 to 130 atoms): 31 to 97 s each on 16 vCPUs (AMD EPYC).", "RPBE single point on a slab in our DFT code, with a search for lower electronic states, 2 runs (96 to 130 atoms): 27 to 33 s each on 16 vCPUs (AMD EPYC).", "searches for saddles and their ends with a learned potential, and not DFT (130 atoms): 45 s on one shared H100.", "rev-vdW-DF2 force constants of an adsorbate by finite differences in our DFT code, 6 runs (130 atoms): 797 to 2,757 s each on 16 vCPUs (AMD EPYC, Intel Xeon)."]}